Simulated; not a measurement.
{"formula": "NbON", "space_group": "Fdd2", "property": "Bader charges", "method": {"name": "r²SCAN, with Bader's analysis of the density", "program": "our DFT code", "known_error": "In our tests on over 100 crystals, our DFT code's and VASP's mean charges of an element differed by 0.01 e in the median, and by about 0.3 e at most, in perchlorates, where our DFT code's match a calculation with all the electrons."}, "notes": ["A Bader charge is not an oxidation state: in a salt it's usually smaller, and in an alloy it also counts how the atoms share the space.", "Our own script averages the atoms' charges, and gives any maximum of the density on a bond between two like atoms of a non-metal or metalloid to those atoms.", "The remaining notes are on the crystal's structure and ground state.", "The gap in r²SCAN is typically 20 to 30% too narrow, by our tests."], "structure": {"cell": {"a": 8.153, "b": 10.002, "c": 6.361}, "sites": [["Nb", "16b", 0.0502, 0.2265, 0], ["O", "16b", 0.0911, 0.1492, 0.2861], ["N", "16b", 0.0293, 0.1251, 0.7184]], "relaxed_in": "r²SCAN", "starting_structure": "a calculated one from the Alexandria database"}, "values": {"mean_charges_e": {"Nb": 2.67, "O": -1.2, "N": -1.47}, "mean_basin_volumes_Å3": {"Nb": 9.2, "O": 11.9, "N": 11.3}}, "ground_state": {"method": "r²SCAN", "program": "our DFT code", "energy_above_hull_meV_per_atom": 71, "magnetic_order": "none"}, "notes_on_the_results": {"notes": ["The remaining notes are on the crystal's structure and ground state.", "The crystal lies 71 meV per atom above another structure of this formula, a measured one (COD 1525453) in space group P2_1/c."]}, "run_times": {"this_property": ["Our DFT code, r²SCAN single point with Bader charges (12 atoms, 7×7×7 k-mesh): 31 s on 4 vCPUs (Intel Xeon)."]}}